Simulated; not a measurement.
{"formula": "C2H9NO6P2", "space_group": "P-1", "property": "point defect", "of": {"defect": "H vacancy", "site": ["H", "2i", 0.1695, 0.3561, 0.1774]}, "method": {"name": "r²SCAN+rVV10 supercell at one k-point, searched from several starting structures in PBEsol, corrected for its size, and set against HSE06's band edges", "program": "VASP 6.6.1, with our DFT code for the band edges and the permittivity, and pydefect 0.10.1 for the correction"}, "notes": ["Only the nearest neighbours are listed, so longer bonds may be left out.", "The remaining notes are on the crystal's structure and ground state.", "The gap in r²SCAN+rVV10 is typically 20 to 30% too narrow, by our tests."], "caution": "Some of these results are doubtful; see the notes after them.", "values": {"stable_charges": null, "transition_levels": null, "formation_energy_with_fermi_level_at_valence_band_top_eV": null, "formation_energy_with_fermi_level_in_mid_gap_eV": null}, "structure": {"cell": {"a": 5.51, "b": 5.865, "c": 11.196, "alpha": 83.16, "beta": 82.23, "gamma": 76.93}, "sites": [["C", "2i", 0.1104, 0.8265, 0.6396], ["C", "2i", 0.2004, 0.6448, 0.7425], ["H", "1a", 0, 0, 0], ["H", "1e", 0.5, 0.5, 0], ["H", "2i", 0.0352, 0.3953, 0.8621], ["H", "2i", 0.0524, 0.0443, 0.3267], ["H", "2i", 0.0585, 0.7421, 0.5678], ["H", "2i", 0.0633, 0.5517, 0.2752], ["H", "2i", 0.1695, 0.3561, 0.1774], ["H", "2i", 0.2585, 0.9181, 0.6023], ["H", "2i", 0.338, 0.3536, 0.5138], ["H", "2i", 0.4543, 0.9288, 0.1956], ["P", "2i", 0.2852, 0.7785, 0.8684], ["P", "2i", 0.4631, 0.4199, 0.6812], ["O", "2i", 0.075, 0.9924, 0.8942], ["O", "2i", 0.2933, 0.5894, 0.9749], ["O", "2i", 0.3391, 0.2846, 0.6029], ["O", "2i", 0.3368, 0.4668, 0.3889], ["O", "2i", 0.4427, 0.7457, 0.2108], ["O", "2i", 0.4624, 0.1579, 0.1742], ["N", "2i", 0.0091, 0.4772, 0.2073]], "relaxed_in": "r²SCAN+rVV10", "starting_structure": "a measured one from the Crystallography Open Database"}, "ground_state": {"method": "r²SCAN+rVV10", "program": "our DFT code", "energy_above_hull_meV_per_atom": 76, "magnetic_order": "none"}, "notes_on_the_results": {"notes": ["By its imaginary polar vibration the perfect crystal would distort at 0 K, and these numbers are for the undistorted form.", "Charges from +1 to −3 were calculated, in a supercell of 120 atoms whose images lie 8.9 Å apart. There, at one mean-value k-point, away from Γ, VASP relaxed ten defect structures with PBEsol, and then, with r²SCAN+rVV10, the best at each charge that the defect held. A relaxation stops, often at its first step in the second functional, once it is predicted to gain under 4 meV more in the first or 8 meV in the second, and that gain is counted. One that runs out of steps may have up to 50 meV left. The size correction (after Kumagai and Oba) uses a static permittivity taken as 5 to over 200 by axis. In our DFT code's perturbation theory with r²SCAN a polar vibration is imaginary, at 758i cm⁻¹, so the crystal has no static permittivity of its own, and that vibration is taken as real and very soft. Of two sites it is on the one that is lowest at a charge of −1, by 2.03 eV in PBEsol. Its other charges were started only there, and on another site its levels may differ. Of the ten sites that H has, only three were calculated.", "In our DFT code's perturbation theory with r²SCAN a polar vibration at Γ is imaginary, at 758i cm⁻¹, so the crystal would distort, unless zero-point motion or heat holds it. The numbers below are for its undistorted form, and may include some of that distortion's gain. Any correction for the cell's size uses a stand-in for its permittivity. So they are printed only as calculated, and, whatever is said below, none counts as a value.", "The band edges are HSE06's, by our DFT code, 7.5 eV apart. Aligned by the mean electrostatic potential, HSE06's valence-band top lies 0.73 eV below r²SCAN+rVV10's, and its conduction-band bottom 0.44 eV above r²SCAN+rVV10's, whose gap is 6.36 eV with the supercell's settings. Unless it is said below, a deep level stays put while those edges move, so its depth changes by that edge's shift.", "The defect's levels aren't settled, since at a charge of −3 the whole cell rearranged. Started from the same rearrangement, the perfect supercell gains nothing that matters in PBEsol, so the rearrangement is the defect's own, and reaches too far for this cell.", "The study goes on without counting those runs of the defect, so none of the numbers below is settled. That leaves no calculated state at a charge of −3, though one there may be stable. It may lie far lower, so any formation energy below may be far too high, and any charge beyond those that were calculated is a guess. The perfect crystal itself may gain by the distortion that one of the defect's states sets off. As the Fermi level rises through the gap, the defect's charge goes from +1 to −1, then −2. (+1/−1) lies 2.83 eV above the valence-band top and 4.70 eV below the conduction-band bottom. It takes more than one electron at once (negative U), and there the charge 0 lies 0.24 eV higher. (−1/−2) lies 6.28 eV above the valence-band top and 1.26 eV below the conduction-band bottom.", "At a charge of −1, its nearest N (at first 1.04 Å away) moves about 0.1 Å outwards. At a charge of −2, with one unpaired electron and 85% of the atoms' spin on one P, one C and one O, one O atom nearby moves 1.1 Å towards the site, and then has 1 H at 0.99 Å. At a charge of +1, its nearest N (at first 1.04 Å away) moves about 0.15 Å outwards.", "Formation energy, not settled: 0.69 eV with the Fermi level in mid-gap (−1.21 eV at the valence-band top and −4.34 eV at the conduction-band bottom), with a chemical potential, counted from the element at 0 K, of −0.33 eV for H, in equilibrium with elemental C, solid CH₅PO₃ from the Materials Project and solid HPO₃ from our own calculations. By these energies the crystal can't form from H₂, N₂ and O₂ at 1000 K and 1 bar (−0.71 eV for H, −1.03 eV for N and −1.10 eV for O), so, of the growths that its competing phases allow, the one that needs the least of those gases is taken, whether or not it is the best. Where the energy is below zero, the defect would form until it had moved the Fermi level. These energies put the crystal 76 meV per atom above its competing phases of other formulas, so it is taken as level with them, which narrows the chemical potentials' range or fixes them.", "At a charge of +1 the defect can capture an electron from the conduction-band bottom, which frees 4.47 eV. Its luminescence isn't settled, since its levels aren't, so these numbers are only for information. The atoms then move, by 6.3 amu^½ Å in mass-weighted distance, and give 2.78 eV to phonons, so the emission peaks at 1.69 eV. Of that relaxation, 0.68 eV is the correction for the cell's size, mostly for the ions' polarisation beyond it. The motion and its forces are only those within the cell. By the forces that set off that motion, the phonons' mean energy is 89 meV, and so the Huang–Rhys factor is 31. That makes the band 1.17 eV wide at half its height in the cold, and 1.21 eV at 300 K. The two states' parabolas cross 0.26 eV up, which is the classical barrier to capture without light. Any error in HSE06's gap passes into these energies. This capture is at the level (+1/0), 3.07 eV above the valence-band top and 4.47 eV below the conduction-band bottom. That isn't among the levels above, since the state at a charge of 0 misses being stable by 0.24 eV where it comes nearest. In that state, with one unpaired electron and 65% of the atoms' spin on one N, its nearest N (at first 1.04 Å away) moves about 0.05 Å outwards.", "At a charge of −3 at least one starting structure didn't settle, or rearranged the whole cell, and is left out. It didn't settle on every site, so a lower one may have been missed.", "These further numbers aren't settled. A state at a charge of −3 isn't counted, since the whole cell rearranged. If it is counted, then by r²SCAN+rVV10's own states, at +1, 0, −1, −2 and −3, (−1/−3) lies 2.16 eV below the conduction-band bottom."], "on_the_method": {"known_error": "This sort of defect wasn't checked systematically, but donors' levels deeper than 0.1 eV were 0.4 eV from measured ones on average, and anion vacancies' 0.6 eV; formation energies were 0.5 eV off for Schottky and Frenkel pairs, nearly all in halides, and a like calculation of neutral oxygen vacancies was 0.8 eV off."}}, "run_times": {"this_property": ["Our DFT code, r²SCAN single point, 2 runs (40 atoms): 8 s (32 k-points) and 16 s (140 k-points) on 16 vCPUs (AMD EPYC).", "Our DFT code, r²SCAN single point with band energies, 2 runs (40 atoms, 32 k-points): 12 s (bands at 29 k-points) and 22 s (bands at 134 k-points) on 16 vCPUs (AMD EPYC).", "Our DFT code, HSE06 single point with band energies (40 atoms, 18 k-points, bands at 1 k-point): 1.7 min on 16 vCPUs (AMD EPYC).", "Our DFT code, r²SCAN single point with band energies (40 atoms, 64 k-points, bands at 4 k-points): 9 s on 16 vCPUs (AMD EPYC).", "Our DFT code, r²SCAN DFPT Γ-point phonons, permittivity and Born charges with their ground state (40 atoms, 32 k-points, further k-points of its own for the field's response): 65 s on 16 vCPUs (AMD EPYC).", "pydefect, finite-size charge corrections, 15 runs: 4 to 8 s each on 4 vCPUs, summing to 86 s.", "Its runs, timed or not, include those on the perfect crystal, and any on an element, but not those behind its hull of competing phases."]}}